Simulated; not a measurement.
{"formula": "Pd8Zn2S", "space_group": "Immm", "property": "optical response and colour of a metal", "method": {"name": "r²SCAN", "program": "dft", "known_error": "In our tests on 21 metals, its reflectance near 633 nm missed the measured one by 4 percentage points in the median, but by 19 to 28 in copper, TiN and AuAl₂, and in an earlier test by 38 in VN."}, "notes": ["The spectrum is that of independent particles, without local fields or spin–orbit coupling. The free electrons' damping isn't calculated, but taken as 0.1 eV. The transitions between bands are smeared by 0.1 eV, and their lifetimes, which would smooth peaks and dips, are left out.", "A reflectance is a flat surface's at normal incidence, and the colour is that of its mirror reflection in daylight. They and ε are means over polarisations. The film is free-standing and has that mean ε, and the sunlight is AM1.5G. The sphere is far smaller than the wavelength, and a value for a range is a mean over photon energy.", "The lowest plasmon is taken as the first energy at which ε₁ rises through zero with an ε₂ under 2, or under 5 if that zero is sharp."], "values": {"unscreened_plasma_energy_of_free_electrons_eV": 3.72, "least_unscreened_plasma_energy_over_polarisations_eV": 3.56, "polarisation_of_plasmon_and_onset": "along c", "lowest_plasmon_eV": null, "interband_onset_eV": null, "reflectance_percent": {"450 nm": 52, "550 nm": 58, "633 nm": 58, "650 nm": 58}, "permittivity_at_633_nm": {"ε1": -2.7, "ε2": 22}, "interband_ε2": {"0.5 eV": 61, "0.75 eV": 48, "1 eV": 40, "1.25 eV": 29, "1.5 eV": 25, "2 eV": 22, "3 eV": 12, "5 eV": 5.4}, "plasmonic_quality_−ε1/ε2_at_633_nm": 0.12, "colour_CIELAB": {"L*": 81, "a*": -2, "b*": 5, "C*": 5}, "sunlight_absorbed_by_an_opaque_piece_percent": 40, "daylight_through_a_10_nm_film_percent": 23, "width_of_hyperbolic_range_eV": 0.0, "absorption_of_a_small_sphere_in_water_um2_per_um3": {"400 to 700 nm": 17, "700 to 1350 nm": 5.0}, "mean_interband_ε2_from_800_to_2500_nm": 40}, "structure": {"cell": {"a": 4.436, "b": 5.583, "c": 13.188}, "sites": [["Pd", "4g", 0, 0.2561, 0], ["Pd", "4i", 0, 0, 0.1877], ["Pd", "8l", 0, 0.2422, 0.3637], ["Zn", "4j", 0.5, 0, 0.315], ["S", "2b", 0, 0.5, 0.5]], "relaxed_in": "r²SCAN", "starting_structure": "a calculated one from the Alexandria database"}, "ground_state": {"method": "r²SCAN", "program": "dft", "energy_above_hull_meV_per_atom": 51, "magnetic_order": "none"}, "notes_on_the_results": {"notes": ["The free electrons' plasma energy is 3.72 eV (3.6 along a, 3.6 along b and 4.0 along c). The plasmon is given for light polarised along c, where the crystal conducts best. That polarisation's ε₁ first rises through zero at 1.95 eV, but with an ε₂ of 19 that is too damped to count as a plasmon. That polarisation has no plasmon up to 24 eV.", "For light polarised along c, the ε₂ of the transitions between bands is already over 1 at 0.3 eV, the lowest energy that is looked at, so no onset is given.", "At 633 nm, by axis, ε is −5.0 + 19i along a, −3.3 + 28i along b and 0.10 + 19i along c. Depending on the polarisation, it reflects 58% along a, 61% along b and 53% along c, a contrast of 8 points.", "The absorption of a small sphere of it in water has no strong, clear peak between 0.5 and 5 eV, but rises to 91 μm² per μm³ by 5 eV. The sphere's plasmon needs ε₁ near −3.5 and a small ε₂.", "From 1.02 eV to 1.75 eV, ε₁ is negative for one polarisation and positive for another, and that is the widest of several such stretches. But to count as hyperbolic it has to be larger in size than ε₂ in both, and no such range is 0.05 eV wide. Within that stretch it comes nearest at 1.48 eV, where ε is −9.9 + 24i along a, 8.3 + 30i along b and −5.1 + 23i along c."]}, "run_times": {"this_property": ["r²SCAN single point with independent-particle optics (11 atoms, 432 k-points, 179 bands, k·p interpolation between the k-points): 6.4 min on 4 vCPUs (AMD EPYC)."]}}